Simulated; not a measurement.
{"title": "On AgCl(100), one Ag atom takes 1 hfac in exchange for the surface's halide", "sort": "ligand exchange", "process": "A model of a step in thermal atomic layer etching. Materials and reagents are varied systematically, so this pair needn't be a known or workable etch.", "surface": "AgCl(100). The reacting atom is one of the top Ag atoms, chosen for its low coordination. It starts with 4 Cl as neighbours, of which no Cl is terminal.", "notation": "Each energy is that of its equation's right side less the left, so it's negative where energy is released. What isn't in square brackets is a gas. hfac is hexafluoroacetylacetonate.", "series": [{"series": "On chlorides, heavier halides and chlorinated surfaces, a metal atom takes 1 hfac in exchange for the surface's halide", "what_changes": "the surface", "here": "AgCl(100)"}, {"series": "On AgCl(100), one Ag atom takes 1 of an anionic ligand in exchange for the surface's halide", "what_changes": "the ligand", "here": "hfac"}, {"series": "On chlorides, heavier halides and chlorinated surfaces, a metal atom takes as many hfac as its valence", "what_changes": "the surface", "here": "AgCl(100)"}], "method": {"slab": "The slab was cut from the crystal, at r²SCAN+rVV10's lattice, as a stoichiometric and nonpolar one whose ending the learned potential PET-MAD chose. Both its sides were relaxed in r²SCAN+rVV10 before its lowest atoms were held. As it relaxed, its top layer sheared, which made the Ag–Cl bonds there very uneven. For this record DFT relaxed all but the 24 held atoms of the slab's 96 (Ag₄₈Cl₄₈), in a periodic cell of 14.02 by 14.02 Å at 67° (1.81 nm²) that is 27.5 Å high.", "dft": "Plane-wave PAW DFT in our DFT code, with a cutoff of 570 eV (around which the plane waves fade out), the Γ point alone, Gaussian smearing of 0.02 eV and a dipole correction. Each gas is one molecule in a box, at the same cutoff. Structures were converged on r²SCAN+rVV10's own forces, to 0.03 eV/Å unless a doubt says otherwise, by our optimiser, in which a learned potential only chooses the next point. Each energy is then a single point with a search for lower electronic states, magnetic ones included. The values in HSE06-D3(BJ), rev-vdW-DF2, RPBE and ωB97M-V are such single points on r²SCAN+rVV10's structures, and not those methods' own minima or saddles. RPBE has no dispersion term, so can put a state that dispersion binds, as it does a large adsorbed molecule, far too high.", "search": "Each changed surface was searched with the potential PET-MAD-S 1.6, learned from r²SCAN without spin, with D3(BJ) added, in 144 to 528 relaxations from random starts, short hot dynamics, ligands placed anew and hops of anions. Only forms in which every ligand is whole and bonded to the reacting atom, and no other metal atom has moved by over 1.6 Å, were counted. Those counts include a deeper search, from new starts and with more moves of anions, for the surface without its Ag atom and 1 Cl. The vacancy was also searched without the limit on moves, which gained 0.1 eV at most. Molecules' shapes and spins were searched with the learned potential OrbMol-v2. DFT relaxed the lowest one or few of each, and its own lowest is given. A lower form may exist.", "crystal": "The bulk crystal is AgCl in the space group Fm-3m, relaxed in r²SCAN+rVV10, with a 7×7×7 mesh of k-points."}, "known_errors": ["This sort missed our check against the temperatures at which chlorosilanes and TiCl₄ begin to etch fluoride powders, which tests only an order. Over 17 cases, the energy of an atom's whole removal from one flat face in r²SCAN+rVV10 put 28 of 38 like pairs (74%) in the measured order, where the mark was 75% and chance gives 50%. Those cases rest on seven slabs, and no other ligand or sort of surface was tested.", "A search with twice the effort and another seed led DFT to a form of one of the changed surfaces over 0.1 eV lower in 11 of 46 repeated cases (by up to 1.33 eV). Those repeats were made without any deeper search. On halides, slabs with 1.5 to 2.1 times the atoms changed 12 cases' energies by 0.076 eV on average (2.1% of their mean size), and by at most 0.22. VASP, on the same structures and where it found the same total moments, changed 26 cases' energies by 0.035 eV on average (1.3% of their mean size), and by at most 0.18. A finer k-mesh changed 24 cases' energies by 0.007 eV on average (0.2% of their mean size), and by at most 0.08.", "With two or more ligands on the atom, one search alone can miss a far lower form. ", "Molecules and crystals passed our check of the changes between like cases, against measured or tabulated enthalpies, which include the vibrations that these energies lack. r²SCAN+rVV10's mean errors, with their shares of the enthalpies' mean size, were 0.17 eV (5%) for 19 sublimations of halides, 0.10 eV (9%) for 13 gaseous dimers and adducts, 0.31 eV (33%) for 9 gas reactions that each exchange two to four F for Cl (half of it from InF₃ alone) and 0.33 eV (35%) for 4 reactions that form gaseous acetylacetonates. In the first two groups its values mostly lie above the enthalpies. On r²SCAN+rVV10's structures the four shares were 4, 8, 50 and 52% in HSE06-D3(BJ); 11, 10, 39 and 46% in rev-vdW-DF2; 43, 42, 41 and 53% in RPBE; 4, 5, 35 and 24% in ωB97M-V.", "Energies are electronic ones, extrapolated to no smearing, with no zero-point, thermal or entropy terms and no spin–orbit coupling. They hold for this slab and coverage, and the slab's size wasn't varied for this case.", "These are differences between minima. No barrier was calculated, nor any decomposition of the ligands, and each gas is the one written molecule, though some would condense or form larger ones."], "doubts": ["Some of these results are doubtful; see the notes after them."], "values": [{"quantity": "energy to take up the last ligand from its acid", "definition": "[the starting surface] + Hhfac → [the surface with 1 hfac on its Ag atom and 1 Cl fewer] + HCl", "eV": {"r²SCAN+rVV10": 0.73, "HSE06-D3(BJ)": 1.1, "rev-vdW-DF2": 0.84, "RPBE": 1.64, "ωB97M-V": 1.03}, "agreement": "The 4 methods with dispersion agree on the sign, and span 0.37 eV, or 51% of r²SCAN+rVV10's value. RPBE, without dispersion, has the same sign as r²SCAN+rVV10."}, {"quantity": "energy for the atom to leave with its ligands", "definition": "[the surface with 1 hfac on its Ag atom and 1 Cl fewer] → [the surface without its Ag atom and 1 Cl] + Ag(hfac)", "eV": {"r²SCAN+rVV10": 2.64, "HSE06-D3(BJ)": 2.19, "rev-vdW-DF2": 1.95, "RPBE": -0.18, "ωB97M-V": 2.39}, "agreement": "The 4 methods with dispersion agree on the sign, and span 0.69 eV, or 26% of r²SCAN+rVV10's value. RPBE, without dispersion, has the opposite sign to r²SCAN+rVV10."}, {"quantity": "energy for the atom to leave as its plain halide", "definition": "[the starting surface] → [the surface without its Ag atom and 1 Cl] + AgCl", "eV": {"r²SCAN+rVV10": 3.09, "HSE06-D3(BJ)": 2.92, "rev-vdW-DF2": 2.4, "RPBE": 0.99, "ωB97M-V": 3.15}, "agreement": "The 4 methods with dispersion agree on the sign, and span 0.75 eV, or 24% of r²SCAN+rVV10's value. RPBE, without dispersion, has the same sign as r²SCAN+rVV10."}, {"quantity": "energy of the whole removal from this site", "definition": "[the starting surface] + Hhfac → [the surface without its Ag atom and 1 Cl] + Ag(hfac) + HCl", "eV": {"r²SCAN+rVV10": 3.38, "HSE06-D3(BJ)": 3.3, "rev-vdW-DF2": 2.79, "RPBE": 1.46, "ωB97M-V": 3.42}, "agreement": "The 4 methods with dispersion agree on the sign, and span 0.63 eV, or 19% of r²SCAN+rVV10's value. RPBE, without dispersion, has the same sign as r²SCAN+rVV10."}, {"quantity": "energy of the whole removal from the bulk crystal", "definition": "[one Ag atom's share of the bulk crystal] + Hhfac → Ag(hfac) + HCl", "eV": {"r²SCAN+rVV10": 2.82, "HSE06-D3(BJ)": 2.82, "rev-vdW-DF2": 2.45, "RPBE": 1.53, "ωB97M-V": 2.64}, "agreement": "The 4 methods with dispersion agree on the sign, and span 0.37 eV, or 13% of r²SCAN+rVV10's value. RPBE, without dispersion, has the same sign as r²SCAN+rVV10."}], "states": {"about": "All of these are r²SCAN+rVV10's, unless a key names another method. An atom's number is its place in the cell, and a bonded neighbour is any atom within about 1.3 times the sum of the covalent radii. A slab's gap and edges are those of the whole thin slab at its k-points, surface states and underside included, so they aren't the material's own. Where a molecule has no bound empty level, its LUMO is a state of its box. The dipole is the whole cell's, and is positive where its positive end is on top. Numbers differ from state to state. Positions are those of the reacting atom, its ligands and their bonded neighbours, or of the atoms around a vacancy, with the vacuum along +z.", "each": [{"state": "the starting surface", "formula": "Ag₄₈Cl₄₈", "bonded_neighbours_Å": {"Ag46": "Cl79 2.55, Cl84 2.58, Cl71 2.71, Cl83 2.85"}, "bonds_that_tie_it_to_the_surface_Å": {"Ag46": [2.55, 2.58, 2.71, 2.85]}, "bader_charges_e": {"Ag46": 0.59}, "gap_eV": {"r²SCAN+rVV10": 1.77, "HSE06-D3(BJ)": 2.72}, "band_edges_from_the_vacuum_eV": {"r²SCAN+rVV10": {"highest_filled": -6.19, "lowest_empty": -4.42}, "HSE06-D3(BJ)": {"highest_filled": -6.84, "lowest_empty": -4.13}}, "dipole_e_Å": -0.01, "positions_Å": "Ag46 6.80 3.59 14.07; Cl71 6.50 4.35 11.48; Cl79 9.25 3.05 14.49; Cl83 6.01 0.88 14.49; Cl84 4.42 4.50 14.48"}, {"state": "the surface with 1 hfac on its Ag atom and 1 Cl fewer", "formula": "Ag₄₈C₅HO₂Cl₄₇F₆", "other_starts_relaxed_by_dft_lie_higher_by_eV": [0.0, 0.08, 0.09], "bonded_neighbours_Å": {"Ag46": "O96 2.40, Cl70 2.69, Cl83 2.70, Cl82 2.74"}, "bonds_that_tie_it_to_the_surface_Å": {"Ag46": [2.69, 2.7, 2.74]}, "ligands'_bonds_to_metal_atoms_Å": ["hfac: O96–Ag41 2.31, O96–Ag46 2.40, O108–Ag43 2.32, O108–Ag46 2.47"], "rise_from_its_starting_place_Å": 0.16, "bader_charges_e": {"Ag46": 0.67, "O96": -1.19, "O108": -1.19, "sum over the ligands": -0.81}, "gap_eV": {"r²SCAN+rVV10": 1.78, "HSE06-D3(BJ)": 2.69}, "band_edges_from_the_vacuum_eV": {"r²SCAN+rVV10": {"highest_filled": -6.32, "lowest_empty": -4.55}, "HSE06-D3(BJ)": {"highest_filled": -6.96, "lowest_empty": -4.27}}, "dipole_e_Å": -0.14, "positions_Å": "Ag41 8.84 6.24 13.84; Ag43 8.28 -0.07 13.98; Ag46 6.25 3.35 14.23; Cl70 6.62 4.33 11.75; Cl82 4.97 0.94 14.41; Cl83 3.79 4.46 14.35; O96 8.05 4.57 15.22; C97 8.25 4.41 16.46; C98 8.41 5.70 17.29; F99 9.05 5.49 18.45; F100 7.20 6.20 17.57; F101 9.10 6.63 16.61; C102 8.27 3.20 17.15; C103 8.08 1.99 16.49; C104 8.06 0.70 17.33; F105 6.87 0.09 17.20; F106 8.26 0.91 18.64; F107 9.00 -0.16 16.90; O108 7.90 1.83 15.26; H109 8.43 3.21 18.22"}, {"state": "Hhfac", "formula": "C₅H₂O₂F₆", "bonded_neighbours_Å": {"H1": "O14 1.01"}, "bader_charges_e": {"H1": 0.65, "O14": -1.16}}, {"state": "HCl", "formula": "HCl", "bonded_neighbours_Å": {"H1": "Cl2 1.28"}, "bader_charges_e": {"H1": 0.29, "Cl2": -0.29}}, {"state": "the surface without its Ag atom and 1 Cl", "formula": "Ag₄₇Cl₄₇", "other_starts_relaxed_by_dft_lie_higher_by_eV": [0.01, 0.16], "bonded_neighbours_Å": {"Cl69": "Ag24 2.60, Ag30 2.71, Ag34 2.71, Ag33 2.76, Ag32 2.86", "Cl82": "Ag39 2.48, Ag46 2.49, Ag34 2.65", "Ag34": "Cl82 2.65, Cl69 2.71, Cl58 2.76, Cl66 2.82, Cl67 2.84, Cl52 2.86", "Cl81": "Ag45 2.51, Ag33 2.61, Ag38 2.66", "Ag24": "Cl69 2.60, Cl77 2.65, Cl54 2.75, Cl60 2.76, Cl58 2.77", "Ag41": "Cl79 2.47, Cl74 2.50, Cl54 2.70", "Ag33": "Cl81 2.61, Cl68 2.69, Cl69 2.76, Cl66 2.79, Cl62 2.82", "Ag46": "Cl82 2.49, Cl72 2.54, Cl66 2.76"}, "gap_eV": {"r²SCAN+rVV10": 1.71, "HSE06-D3(BJ)": 2.66}, "dipole_e_Å": -0.06, "positions_Å": "Ag24 9.19 3.85 11.72; Ag33 3.93 4.81 11.72; Ag34 5.93 1.69 11.89; Ag41 9.21 6.26 14.03; Ag46 3.26 1.93 14.31; Cl69 6.64 4.30 11.65; Cl81 3.79 4.83 14.33; Cl82 5.59 1.06 14.45"}, {"state": "Ag(hfac)", "formula": "AgC₅HO₂F₆", "bonded_neighbours_Å": {"Ag1": "O2 2.19, O14 2.19"}, "bader_charges_e": {"Ag1": 0.73, "O2": -1.17, "O14": -1.17}, "homo_lumo_gap_eV": {"r²SCAN+rVV10": 2.78, "HSE06-D3(BJ)": 3.85}, "positions_Å": "Ag1 10.17 7.72 11.65; O2 8.68 9.12 10.87; C3 8.68 9.41 9.65; C4 7.55 10.40 9.29; F5 7.70 11.53 10.00; F6 6.36 9.88 9.60; F7 7.52 10.74 7.99; C8 9.51 8.98 8.61; C9 10.59 8.09 8.69; C10 11.35 7.78 7.38; F11 12.64 8.14 7.51; F12 10.86 8.42 6.31; F13 11.31 6.47 7.13; O14 11.07 7.47 9.67; H15 9.30 9.38 7.63"}, {"state": "AgCl", "formula": "AgCl", "bonded_neighbours_Å": {"Ag1": "Cl2 2.28"}, "bader_charges_e": {"Ag1": 0.55, "Cl2": -0.55}}]}, "notes_on_the_results": {"doubts": ["As it relaxed in r²SCAN+rVV10, the slab sheared. Every Ag now has another at about 3.1 Å, against 3.9 in the crystal, so this may not be the real face.", "In the surface with 1 hfac on its Ag atom and 1 Cl fewer, 7 atoms that lay over 6 Å from the site have moved by over 0.9 Å, so its energy includes a wider rearrangement, and may depend on the cell."]}, "run_times": ["r²SCAN+rVV10 relaxation in our DFT code, with the learned potential PET-MAD choosing the steps, 11 runs (94 to 109 atoms): 35 to 202 s each on 16 vCPUs (AMD EPYC, Intel Xeon).", "r²SCAN+rVV10 single point in our DFT code, with a search for lower electronic states, 11 runs (94 to 109 atoms): 94 to 630 s each on 16 vCPUs (AMD EPYC, AMD EPYC 9755, Intel Xeon).", "search for low forms with the learned potential PET-MAD and D3(BJ), 5 runs (94 to 109 atoms): 1,223 to 2,705 s each on 16 vCPUs (AMD EPYC, Intel Xeon).", "search for low forms with the learned potential PET-MAD and D3(BJ) (96 atoms): 1,474 s on 32 vCPUs (AMD EPYC).", "rev-vdW-DF2 single point in our DFT code, with a search for lower electronic states, 4 runs (94 to 109 atoms): 47 to 170 s each on 16 vCPUs (AMD EPYC, AMD EPYC 9755).", "RPBE single point in our DFT code, with a search for lower electronic states, 4 runs (94 to 109 atoms): 36 to 121 s each on 16 vCPUs (AMD EPYC, Intel Xeon).", "HSE06-D3(BJ) single point in our DFT code, with a search for lower electronic states, 3 runs (94 to 96 atoms): 20 to 24 s each on one H200.", "ωB97M-V single point in our DFT code, with a search for lower electronic states, 3 runs (94 to 96 atoms): 50 to 63 s each on one H200.", "HSE06-D3(BJ) single point in our DFT code, with a search for lower electronic states (109 atoms): 1,732 s on 16 vCPUs (Intel Xeon).", "a run of our DFT code that needed more memory (109 atoms): 1,350 s on 16 vCPUs (AMD EPYC 9755).", "ωB97M-V single point in our DFT code, with a search for lower electronic states (109 atoms): 85 s on one H100.", "search for a molecule's low forms with the learned potential OrbMol-v2, 4 runs (2 to 15 atoms): 9 to 112 s each on 8 vCPUs (AMD EPYC).", "r²SCAN+rVV10 relaxation of a molecule in our DFT code, with the learned potential OrbMol-v2 choosing the steps, 4 runs (2 to 15 atoms): 13 to 40 s each on 16 vCPUs (AMD EPYC).", "r²SCAN+rVV10 single point of a molecule in our DFT code, with a search for lower electronic states, 2 runs (15 atoms): 29 to 112 s each on 16 vCPUs (AMD EPYC, Intel Xeon).", "rev-vdW-DF2 single point of a molecule in our DFT code, with a search for lower electronic states, 2 runs (15 atoms): 20 to 51 s each on 16 vCPUs (AMD EPYC, Intel Xeon).", "RPBE single point of a molecule in our DFT code, with a search for lower electronic states, 2 runs (15 atoms): 13 to 21 s each on 16 vCPUs (AMD EPYC, Intel Xeon 6975P-C).", "HSE06-D3(BJ) single point of a molecule in our DFT code, with a search for lower electronic states (15 atoms): 19 s on one H200.", "ωB97M-V single point of a molecule in our DFT code, with a search for lower electronic states (15 atoms): 22 s on one H200.", "r²SCAN+rVV10 single point of a molecule in our DFT code, with a search for lower electronic states, 2 runs (2 atoms): 37 to 40 s each on 8 vCPUs (AMD EPYC).", "rev-vdW-DF2 single point of a molecule in our DFT code, with a search for lower electronic states, 2 runs (2 atoms): 21 to 26 s each on 8 vCPUs (AMD EPYC).", "RPBE single point of a molecule in our DFT code, with a search for lower electronic states, 2 runs (2 atoms): 9 to 12 s each on 8 vCPUs (AMD EPYC).", "HSE06-D3(BJ) single point of a molecule in our DFT code, with a search for lower electronic states, 2 runs (2 atoms): 17 to 25 s each on 8 vCPUs (AMD EPYC).", "ωB97M-V single point of a molecule in our DFT code, with a search for lower electronic states, 2 runs (2 atoms): 60 to 62 s each on 8 vCPUs (AMD EPYC).", "HSE06-D3(BJ) single point of a molecule in our DFT code, with a search for lower electronic states (15 atoms): 11 s on one H100.", "ωB97M-V single point of a molecule in our DFT code, with a search for lower electronic states (15 atoms): 25 s on one H100.", "r²SCAN+rVV10 single point of the bulk crystal in our DFT code, with a search for lower electronic states (2 atoms): 4 s on 16 vCPUs (AMD EPYC).", "rev-vdW-DF2 single point of the bulk crystal in our DFT code, with a search for lower electronic states (2 atoms): 7 s on 16 vCPUs (AMD EPYC).", "RPBE single point of the bulk crystal in our DFT code, with a search for lower electronic states (2 atoms): 3 s on 16 vCPUs (AMD EPYC).", "HSE06-D3(BJ) single point of the bulk crystal in our DFT code, with a search for lower electronic states (2 atoms): 17 s on one H200.", "ωB97M-V single point of the bulk crystal in our DFT code, with a search for lower electronic states (2 atoms): 15 s on one H200."]}